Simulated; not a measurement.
{"formula": "Ga2O3", "space_group": "C2/m", "property": "the elastic constants, and the bulk, shear and Young's moduli", "method": {"name": "small strains, starting from the crystal as relaxed in revPBE", "program": "our DFT code", "run_in": "revPBE", "as_run": ["Our DFT code strained the relaxed crystal, in revPBE."], "in_general": "The cell is strained slightly along each independent direction, its atoms are relaxed, and the elastic constants are read from the stresses, in the ground state's own method and magnetic order. The moduli are Hill's means for a dense polycrystal at 0 K. They say how a perfect crystal gives at first, and nothing of when it yields or breaks. Our DFT code, VASP or ABINIT gives the forces and stresses, and our own scripts fit the constants to them. Outside our DFT code they also relax the atoms, and they correct VASP's stress for its cutoff."}, "notes": ["Our DFT code strained the relaxed crystal, in revPBE."], "values": {"bulk_modulus_in_GPa": 148, "shear_modulus_in_GPa": 66, "Young's_modulus_in_GPa": 172}, "structure": {"cell": {"a": 12.56, "b": 3.102, "c": 5.914, "beta": 103.68}, "sites": [["Ga", "4i", 0.0896, 0, 0.2947], ["Ga", "4i", 0.3417, 0, 0.1857], ["O", "4i", 0.1626, 0, 0.6092], ["O", "4i", 0.1739, 0, 0.0652], ["O", "4i", 0.4958, 0, 0.757]], "relaxed_in": "revPBE", "starting_structure": "a measured one from the Crystallography Open Database"}, "notes_on_the_results": {"notes": ["Elastic constants in GPa (atoms relaxed under strains of about 1%, x along a and y in the plane of a and b): C₁₁ = 198, C₁₂ = 106, C₁₃ = 107, C₂₂ = 298, C₂₃ = 59.0, C₃₃ = 297, C₄₄ = 37.9, C₅₅ = 64.7, C₆₆ = 87.3, C₁₅ = −16.0, C₂₅ = 12.6, C₃₅ = 6.8, C₄₆ = 13.9.", "A polycrystal, by Hill's mean: bulk modulus 148 GPa, shear modulus 65.8 GPa, Young's modulus 172 GPa, Poisson's ratio 0.31."]}, "run_times": {"this_calculation": ["Our DFT code, revPBE relaxation in a fixed cell for the elastic constants, 5 runs (10 atoms, 160 k-points): from 7 s (1 step) to 66 s (6 steps) on 4 vCPUs (Intel Xeon), summing to 4.3 min.", "Our DFT code, revPBE relaxation in a fixed cell for the elastic constants, 4 runs (10 atoms, 160 k-points): from 8 s (6 steps) to 25 s (5 steps) on 16 vCPUs, summing to 59 s.", "Together these used 33 vCPU-minutes."]}}